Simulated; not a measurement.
{"material": "amorphous Si₅₉B₃₁Ti₁₀ oxide", "nominal_atomic_percent": {"B": 10.9, "O": 64.85, "Si": 20.74, "Ti": 3.51}, "how_its_cells_were_made": "The learned potential PET-MAD-S 1.6 cooled 6 melts of about 100 atoms (starting temperature 4200 to 4500 K) at 120 K/ps, with its pressure corrected to DFT's, to 45% of their starting temperature, and then to 300 K in a few ps. VASP, in r²SCAN+rVV10 without spin, then relaxed each glass's atoms and volume at 0 K. Springs kept the hot anions from pairing. So fast a quench leaves more disorder than a real glass has, and the composition may really crystallise or unmix.", "cell": "Number 5 of 6. One cell's values scatter about the glass's.", "atoms_in_the_cell": {"B": 10, "O": 65, "Si": 21, "Ti": 4}, "structure": {"method": "A learned potential's quench, last relaxed in r²SCAN+rVV10 by our DFT code.", "cubic_cell_side_angstrom": 11.733, "positions_angstrom": {"B": [[3.28, 1.0, 4.41], [1.45, 7.61, 5.26], [5.71, 8.19, 1.35], [9.21, 4.46, 11.43], [8.72, 6.57, 10.38], [7.73, 2.44, 0.26], [0.88, 9.92, 5.56], [2.35, 8.79, 7.09], [7.14, 10.3, 6.42], [9.4, 5.32, 6.15]], "O": [[9.67, 9.11, 4.01], [2.58, 2.83, 1.05], [10.09, 4.18, 6.52], [1.73, 5.28, 0.82], [4.02, 11.4, 7.62], [2.42, 10.0, 0.26], [6.8, 8.75, 0.75], [10.53, 4.84, 11.56], [0.09, 1.25, 3.39], [2.09, 1.4, 4.94], [5.88, 7.2, 2.29], [5.46, 5.34, 6.87], [1.66, 0.72, 11.54], [9.54, 1.94, 2.51], [9.41, 9.17, 0.15], [4.84, 10.17, 9.73], [3.67, 11.42, 4.58], [5.91, 9.83, 5.96], [8.43, 6.79, 3.16], [0.09, 3.29, 1.71], [7.56, 10.3, 10.52], [1.43, 6.51, 4.49], [8.17, 10.51, 5.55], [4.15, 1.93, 3.9], [7.85, 7.62, 10.39], [3.38, 4.98, 5.37], [4.51, 2.92, 6.48], [3.44, 5.16, 10.51], [7.23, 10.63, 7.73], [11.45, 1.89, 5.92], [4.9, 3.24, 9.48], [10.04, 6.35, 5.5], [0.92, 4.24, 5.7], [0.71, 8.72, 4.88], [10.04, 11.59, 0.96], [4.45, 8.64, 1.1], [1.67, 9.93, 6.68], [11.71, 10.47, 11.03], [2.7, 7.46, 11.27], [1.89, 8.04, 1.9], [3.13, 4.49, 8.01], [6.5, 3.99, 4.84], [8.07, 5.4, 6.46], [11.6, 7.32, 0.24], [10.73, 3.6, 4.06], [3.21, 8.89, 8.12], [8.86, 3.23, 0.17], [6.28, 1.0, 9.62], [6.56, 2.86, 11.45], [11.45, 9.46, 1.7], [8.37, 11.28, 2.98], [2.2, 10.86, 9.54], [4.25, 1.46, 11.3], [0.87, 5.84, 10.17], [6.04, 0.85, 5.66], [7.75, 1.22, 0.9], [11.27, 6.99, 2.75], [10.01, 6.77, 9.95], [2.0, 4.28, 3.23], [2.2, 7.62, 6.41], [6.41, 6.68, 4.81], [8.31, 5.35, 10.87], [7.1, 9.02, 3.63], [0.31, 11.07, 5.14], [2.38, 2.83, 10.09]], "Si": [[8.92, 0.6, 1.85], [4.09, 4.48, 6.72], [10.98, 2.54, 2.87], [0.55, 0.92, 4.91], [0.28, 7.94, 1.68], [3.54, 10.36, 8.78], [1.54, 10.93, 11.01], [8.33, 10.02, 4.0], [6.63, 5.36, 5.73], [2.7, 1.95, 11.44], [3.44, 3.91, 9.49], [6.95, 7.41, 3.48], [10.64, 10.17, 0.49], [7.9, 8.95, 11.33], [5.5, 2.12, 10.48], [2.9, 8.53, 0.72], [1.92, 4.98, 4.68], [2.19, 5.94, 11.13], [1.59, 3.93, 1.71], [11.23, 3.48, 5.6], [11.19, 6.18, 10.9]], "Ti": [[4.83, 11.27, 5.98], [5.47, 2.47, 5.05], [9.97, 7.32, 3.94], [6.43, 10.97, 9.33]]}}, "density": {"method": "The volume that VASP's r²SCAN+rVV10 gave after the learned potential's quench.", "known_error": "It was 4% from the measured density (root mean square) in 45 oxide glasses and dense films.", "g_per_cm3": 1.98}, "thermal_conductivity": {"method": "Calculated by the harmonic theory of Allen and Feldman, in r²SCAN+rVV10 without spin, by our plane-wave PAW DFT code. That relaxed the cell's atoms again at its volume, to 0.003 eV/Å, and found its force constants by perturbation theory, at 500 eV and Γ. They were interpolated to 4×4×4 wavevectors, with the long-ranged forces of the Born charges. A mode's diffusivity sums its couplings to the others by the heat flux, and we gave that sum's delta function a Gaussian's standard deviation of 1.6 meV, which is four spacings of the lower half of the modes. The modes have Bose–Einstein statistics, and the structure is frozen at every temperature. Anharmonicity, the long free paths of sound waves, any electrons' heat and a film's interfaces are left out.", "known_error": "It usually reads low, and it failed its check on films. For about 55 bulk oxide glasses at room temperature, it gave a median 0.8 of the measured value, and 0.65 to 1.1 for eight in ten. About a quarter of those were measured as diffusivities, which we multiplied by our own heat capacities. For 19 oxide and nitride films the median was 0.8 too, but that range was 0.5 to 1.6, and it predicted the changes between one laboratory's films no better than assuming none. In–Zn and In–Ga–Zn oxides read 0.45 to 0.75, and no oxide of Hf or Zr could be checked. Other temperatures are nearly unchecked, and the cold values can be much lower still, as Si₃N₄'s was at 100 K.", "at_300_k_w_per_m_k": 0.681, "along_x_y_and_z_at_300_k_w_per_m_k": [0.722, 0.797, 0.523], "by_temperature_w_per_m_k": {"100 K": 0.367, "150 K": 0.487, "200 K": 0.571, "250 K": 0.633, "300 K": 0.681, "400 K": 0.749, "500 K": 0.794, "600 K": 0.824}}, "dielectric_response": {"method": "Perturbation theory in r²SCAN+rVV10 by our DFT code, on a shifted 2×2×2 mesh, with the ions' part from the harmonic modes at Γ. One soft mode can dominate that part in a cell.", "known_error": "These weren't themselves checked against measurements. In 356 oxide cells both constants were a median 2% above those of a method in VASP, whose static constant erred by about 25% against measured oxides. That one was 1.6 to 1.8 times too high for five of nine films with much La or Zr, and only 0.4 to 0.6 of the four highest measured constants, those of Nb₂O₅, SrTa₂O₆, LaLuO₃ and a bismuth borate.", "electronic_dielectric_constant": 2.14, "static_dielectric_constant": 3.7, "mean_born_charges_e": {"B": 2.2, "O": -1.6, "Si": 3.25, "Ti": 3.37}}, "run_times": ["r²SCAN+rVV10 relaxation, perturbation theory with a field and Allen–Feldman sums in our DFT code (100 atoms): 506 s on 16 vCPUs (AMD EPYC)."]}